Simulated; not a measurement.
{"formula": "CuCoCl3", "space_group": "C2/m", "property": "magnetic ground state among collinear orders", "method": {"name": "r²SCAN+U+rVV10 (U = 2.3 eV on Co)", "program": "dft", "known_error": "On oxides and halides with a U in our tests, it told rightly whether a magnet has a net moment or is an antiferromagnet in 158 of 184, missed measured ordered moments by 0.3 μB on average, and gave an order to 10 of 11 that really have none. Its competing phases and elements may have used any of our builds. Put on one zero, their energies agreed within 0.13 meV per atom in nine of ten, but about one magnetic run in fifty ended in another state."}, "notes": ["The moments are spins alone, and a site's is that within a sphere whose radius is about 0.4 of its atom's shortest bond.", "A label such as Cl2 counts that element's sites, in the structure's order.", "r²SCAN binds monovalent Cu in halides too weakly against divalent Cu and the metal, by 0.3 to 0.5 eV for each Cu atom in our tests against measurement. So it makes the real CuCl, CuBr and CuI unstable, and halides with less Cu too stable.", "In our tests on five chlorides and bromides, the gap in r²SCAN with a U was up to 1.5 eV too narrow."], "caution": "Some of these results are doubtful; see the notes after them.", "structure": {"cell": {"a": 13.843, "b": 3.706, "c": 8.926, "beta": 98.21}, "sites": [["Cu", "4i", 0.1392, 0, 0.256], ["Co", "4i", 0.3906, 0, 0.1768], ["Cl", "4i", 0.1334, 0, 0.9797], ["Cl", "4i", 0.2946, 0, 0.3555], ["Cl", "4i", 0.4521, 0, 0.7052]], "relaxed_in": "r²SCAN+U+rVV10 (U = 2.3 eV on Co)", "starting_structure": "a calculated one from the Alexandria database"}, "values": {"magnetic_order": "antiferromagnetic", "kind_of_order_is_decided_in_this_method": true, "net_moment_μB_per_formula_unit": 0.0, "site_moments_μB": {"Co": [2.51, -2.51], "Cl2": [0.06, -0.06], "Cl3": [0.05, -0.05]}, "list_of_orders": [{"order": "the ground state's order (spins opposed in all of the Co–Co pairs at 3.71 Å, all at 4.69 Å and all at 6.12 Å)", "energy_meV_per_magnetic_atom": -9.7}, {"order": "spins opposed in all of the Co–Co pairs at 3.71 Å, all at 4.69 Å and none at 6.12 Å", "energy_meV_per_magnetic_atom": -9.6}, {"order": "spins opposed in all of the Co–Co pairs at 3.71 Å, none at 4.69 Å and all at 6.12 Å", "energy_meV_per_magnetic_atom": -9.0}, {"order": "spins opposed in all of the Co–Co pairs at 3.71 Å, none at 4.69 Å and none at 6.12 Å", "energy_meV_per_magnetic_atom": -8.9}, {"order": "parallel spins", "energy_meV_per_magnetic_atom": 0}]}, "ground_state": {"method": "r²SCAN+U+rVV10", "program": "dft", "energy_above_hull_meV_per_atom": 88}, "notes_on_the_results": {"notes": ["By their coarse meshes of k-points, the list's energies can be several meV off.", "Spins are opposed in all of the Co–Co pairs at 3.71 Å and in all at 4.68 Å.", "This is the lowest state found from 13 collinear starts. The list's distances and energies, per Co, are from rougher runs with fewer k-points, on the structure relaxed from parallel spins. With the two compared states relaxed and with the full k-points, this state lies 9.9 meV per Co below parallel spins. The list leaves out further states, from −2.6 up.", "The electrons with a U may settle in several states, and this is the lowest that a search found in this cell."]}}